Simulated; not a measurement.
{"formula": "CaZrSi2O7", "space_group": "C2", "property": "point defect", "of": {"defect": "Zr on Si's site"}, "method": {"name": "r²SCAN supercell at one k-point, searched from several starting structures in PBEsol, relaxed in VASP, given its energies by single points in our DFT code, corrected for its size, and set against HSE06's band edges", "program": "VASP 6.6.1 for the supercells' structures, with our DFT code for their energies, our DFT code for the band edges and the permittivity, our DFT code for the search for higher spins, and pydefect 0.10.1 for the correction", "known_error": "This sort of defect wasn't checked systematically, but donors' levels deeper than 0.1 eV were 0.4 eV from measured ones on average, and anion vacancies' 0.6 eV, and localised holes were up to 0.8 eV too deep; formation energies were 0.5 eV off for Schottky and Frenkel pairs, nearly all in halides, and a like calculation of neutral oxygen vacancies was 0.8 eV off. All those tests but the oxygen vacancies' had VASP's energies for the supercells, and not our DFT code's. For those energies the cells weren't relaxed again in our DFT code, which would usually change the energies only slightly. A capture's relaxation and emission peak are more sensitive to that."}, "notes": ["Charges from +4 to −4 were calculated, in a supercell of 88 atoms whose images lie 10.5 Å apart. There, at one mean-value k-point, away from Γ, VASP relaxed 34 defect structures with PBEsol, and then, with r²SCAN, the best at each charge that the defect held. A relaxation stops, often at its first step in the second functional, once it is predicted to gain under 4 meV more in the first or 8 meV in the second, and that gain is counted. One that runs out of steps may have up to 50 meV left. The size correction (after Kumagai and Oba) uses a static permittivity of 8.8 to 15.3 by axis.", "Where Zr has a partly filled d or f shell, its levels are less sure, since r²SCAN misplaces such a shell.", "The remaining notes are on the crystal's structure and ground state.", "The gap in r²SCAN is typically 20 to 30% too narrow, by our tests."], "caution": "Some of these results are doubtful; see the notes after them.", "values": {"host_band_gap_eV": 6.59, "stable_charges": null, "transition_levels": [{"charges": "+3/+2", "above_valence_band_eV": null, "below_conduction_band_eV": null}, {"charges": "+2/+1", "above_valence_band_eV": null, "below_conduction_band_eV": null}, {"charges": "+1/0", "above_valence_band_eV": 1.13, "below_conduction_band_eV": 5.46, "kind": "hole localised at the defect"}, {"charges": "0/-1", "above_valence_band_eV": 5.95, "below_conduction_band_eV": 0.64}, {"charges": "-1/-2", "above_valence_band_eV": 6.23, "below_conduction_band_eV": 0.37}], "formation_energy_with_fermi_level_at_valence_band_top_eV": {"+4": null, "+3": null, "+2": null, "+1": 0.39, "0": 1.52, "-1": 7.47, "-2": 13.7, "-3": 20.31, "-4": 27.3}, "formation_energy_with_fermi_level_in_mid_gap_eV": 1.52, "growth_for_these_energies": {"favours_the_defect": "most", "chemical_potentials_from_elements_at_0_K_eV": {"Zr": -1.94, "Si": -0.02}, "in_equilibrium_with": ["the phases into which the crystal would decompose, in its place", "solid ZrSiO₄ from the Materials Project", "solid ZrO₂ from the Materials Project"]}, "opposite_growth": {"chemical_potentials_from_elements_at_0_K_eV": {"Zr": -2.4, "Si": 0.0}, "in_equilibrium_with": ["the phases into which the crystal would decompose, in its place", "solid ZrSiO₄ from the Materials Project", "solid SiO₂ from the Materials Project"], "adds_to_formation_energy_eV": 0.48}, "unpaired_electrons": {"+3": null, "+2": 0, "+1": 1, "0": 0, "-1": 1, "-2": 0}, "capture_of_a_carrier": {"charge_before": 1, "captures": "electron", "zero_phonon_line_eV": 5.46, "relaxation_energy_eV": 1.58, "mean_phonon_energy_meV": 66, "huang_rhys_factor": 23.8, "classical_barrier_to_nonradiative_capture_eV": 2.39, "emission_peak_if_radiative_eV": 3.88, "emission_width_at_300_K_eV": 0.82}}, "structure": {"cell": {"a": 6.855, "b": 8.675, "c": 4.69, "beta": 101.52}, "sites": [["Ca", "2a", 0, 0, 0], ["Zr", "2a", 0, 0.6084, 0], ["Si", "4c", 0.2132, 0.2858, 0.4186], ["O", "2b", 0, 0.2338, 0.5], ["O", "4c", 0.1247, 0.7929, 0.2802], ["O", "4c", 0.1909, 0.4469, 0.2366], ["O", "4c", 0.235, 0.6464, 0.7872]], "relaxed_in": "r²SCAN", "starting_structure": "a measured one from the Crystallography Open Database"}, "ground_state": {"method": "r²SCAN", "program": "our DFT code", "energy_above_hull_meV_per_atom": 9, "magnetic_order": "none"}, "notes_on_the_results": {"notes": ["Aligned by the mean electrostatic potential, HSE06's valence-band top lies 0.82 eV below r²SCAN's, and its conduction-band bottom 0.42 eV above r²SCAN's, whose gap is 5.36 eV with the supercell's settings. Unless it is said below, a deep level stays put while those edges move, so its depth changes by that edge's shift.", "The formation energies and levels are from single points in our DFT code with r²SCAN, at the same k-point, on the structures that VASP relaxed: the perfect cell's and the defect's at charges of +4, +3, +2, 0, −1, −2, −3 and −4, and also as the trapped hole distorts it. The elements' energies are our DFT code's too, as the chemical potentials are. The structures, the spins, the orbitals that decide which states count and the relaxation that follows a capture are VASP's. So are r²SCAN's own gap and band edges above, and the energy by which the perfect crystal traps a carrier, which therefore compares only roughly with the energies here.", "At the level (+1/0) the hole is localised on a pair of O that were 2.86 Å apart. Its energy is taken from the orbital that it empties, in the distorted cell with that orbital filled, since r²SCAN would spread it out, and moves with the valence-band top from r²SCAN to HSE06.", "At a charge of 0, it has 4 O at 1.93 to 2.04 Å, where Si had 4 O at 1.61 to 1.65 Å, and lies 0.3 Å off the site. At a charge of −1, with one unpaired electron and 79% of the atoms' spin on two Zr, it has 4 O at 1.94 to 2.09 Å, where Si had 4 O at 1.61 to 1.65 Å, and one O atom has moved 0.7 Å away from the defect's site. At a charge of −2, it has 4 O at 1.95 to 2.10 Å, where Si had 4 O at 1.61 to 1.65 Å, and lies 0.3 Å off the site, and one O atom has moved 0.7 Å away from the defect's site. At a charge of +3, with one unpaired electron and 52% of the atoms' spin on one O, it has 6 O at 1.88 to 2.22 Å, where Si had 4 O at 1.61 to 1.65 Å, and lies 1.2 Å off the site, and one O atom has moved 1.5 Å off its site, and two O have formed a bond of 1.40 Å. At a charge of +1 the defect has the localised hole. It is shared by two O, which close from 2.86 to 2.36 Å and hold 50% and 40% of its orbital.", "At a charge of +4 it or the atoms near it can rearrange, but the best such structure that was found didn't come out stable: it has 5 O at 1.87 to 2.17 Å, where Si had 4 O at 1.61 to 1.65 Å (of which 1 O is now 2.47 Å away), and lies 1.3 Å off the site, and one O atom has moved 1.5 Å off its site, and two O have formed a bond of 1.44 Å.", "These energies put the crystal 9 meV per atom above its competing phases of other formulas, which is within the functional's error, so it is taken as level with them, which narrows the chemical potentials' range or fixes them.", "Where a closed shell's last filled and first empty orbitals lay close in energy and were at least partly localised, our DFT code relaxed it in r²SCAN both without spin and as a triplet. For the charge of −4, where they lay 0.12 eV apart, the triplet was then relaxed in VASP too, and there it lies 0.23 eV lower than the closed shell, and so takes its place. The same test on that triplet gave a quintet, which lies 0.30 eV higher than the triplet once the spread carriers have moved with the band edges (0.12 eV lower before). No state with opposed spins and no net moment was sought.", "At a charge of +1 the defect can capture an electron from the conduction-band bottom, which frees 5.46 eV. The atoms then move, by 3.2 amu^½ Å in mass-weighted distance, and give 1.58 eV to phonons, so the emission peaks at 3.88 eV. Of that relaxation, 0.39 eV is the correction for the cell's size, mostly for the ions' polarisation beyond it. The motion and its forces are only those within the cell. By the forces that set off that motion, the phonons' mean energy is 66 meV, and so the Huang–Rhys factor is 24. That makes the band 0.76 eV wide at half its height in the cold, and 0.82 eV at 300 K. The two states' parabolas cross 2.4 eV up, which is the classical barrier to capture without light. Any error in HSE06's gap passes into these energies. Stiff modes rule the phonons' mean energy, so the Huang–Rhys factor is a lower bound. This isn't the light of a transition within Zr's own d or f shells, which wasn't calculated. The electron is taken from its band's edge, though by this method it first traps itself in this crystal, by 0.90 eV, which would lower the zero-phonon line by as much. In our tests in GaN, this method's emission peaks were 0.15 to 0.9 eV too low.", "This method gives each carrier all of its band edge's move from r²SCAN to HSE06, or none of it, though a carrier may really take a part. Carriers that several atoms near the defect share are given none, which may leave the calculated state too low at a charge of +4 and +3. That leaves the list of stable charges and the level (+3/+1) unsettled.", "The closed shell at a charge of +2 came out unstable beside a stable open one, from whose structure it wasn't started. So a lower form or spin of it may have been missed, and its energy and levels aren't settled. By this method a hole also traps itself in the perfect crystal, by 0.98 eV, so no more than the rest of its depth binds it to the defect.", "These numbers aren't settled, and are only for information. With the Fermi level at the valence-band top, the formation energy came out at 1.06 eV at a charge of +2.", "O₂ is taken as no richer than at 1000 K and 1 bar, and all else is at 0 K. The supercell's shape and volume were held, and the strain around this Zr reaches its images, so the formation energies may be too high or too low.", "At a charge of −3 and −4, where it isn't stable, the last carriers may be the band's own, which only so small a cell holds near the defect. The size correction reaches 3.0 eV, so the energy at a charge of +4, +3 and −4 is less sure. The level (−1/−2) lies inside r²SCAN's own conduction band, and would leave the gap if it moved with that edge to HSE06's. By this method, the last electron at a charge of −1 and −2 is bound hardly more deeply, if at all, than one that traps itself in the perfect crystal, which gains 0.90 eV with its self-interaction avoided. So it may belong or pass to the host, and those charges may not be stable. Its structure at a charge of +2 isn't described here, and may differ by bonds that are broken or made. Each charge's spin was chosen at a k-point that splits degenerate levels, and in PBEsol unless another came close there or a triplet was run as above, so a higher one may be the true one. An electron that might trap itself beside it wasn't sought. Only the nearest neighbours are listed, so longer bonds may be left out. HSE06 often makes so wide a gap too narrow, by a few tenths of an eV or, in the widest, by over 2 eV, so levels may lie further from one edge or both than is given, and one just inside the true gap may be missed. The edges' error also passes into the formation energies of charged states, and of those with a shallow or localised carrier.", "At one or more charges, the potentials at the distant atoms, on which the correction for the supercell's size is aligned, disagree among themselves. So that correction is unusually uncertain there, and the values that it's likeliest to spoil aren't given.", "With two or more holes, this defect may have a lower structure than the search found, since the atoms around it can then bond or move in more ways than were tried. So the values that this is likeliest to change aren't given, and the others are for the structures that were found."]}, "run_times": {"this_property": ["Our DFT code, r²SCAN single point, 11 runs: from 9 s (11 atoms, 75 k-points) to 61 s (88 atoms, 1 k-point, spin-polarised, charged cell) on 4 vCPUs, summing to 7.3 min.", "Our DFT code, HSE06 single point with band energies (11 atoms, 36 k-points, bands at 3 k-points): 34 s on 16 vCPUs (AMD EPYC).", "Our DFT code, r²SCAN single point with band energies, 2 runs (11 atoms, 144 k-points): 11 s (bands at 4 k-points) and 20 s (bands at 18 k-points) on 4 vCPUs.", "Our DFT code, r²SCAN DFPT Γ-point phonons, permittivity and Born charges with their ground state (11 atoms, 75 k-points, further k-points of its own for the field's response): 24 s on 16 vCPUs (AMD EPYC).", "pydefect, finite-size charge corrections, 48 runs: 2 to 6 s each on 4 vCPUs (AMD EPYC), summing to 2.0 min.", "Our DFT code, r²SCAN relaxation of a supercell's atoms, to compare its spins, 4 runs (88 atoms, 1 k-point): from 2.2 min (2 steps) to 18 min (spin-polarised, 9 steps) on 4 vCPUs (Intel Xeon), summing to 31 min.", "Its runs, timed or not, include those on the perfect crystal, and any on an element, but not those behind its hull of competing phases."]}}